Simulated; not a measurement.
{"formula": "NbGaGe", "space_group": "Cmcm", "property": "orbital make-up of the electronic states", "method": {"name": "r²SCAN, with Löwdin's projections of the states", "program": "our DFT code", "known_error": "In our tests on 61 crystals, our DFT code and VASP agreed within 0.05 eV on a centre and 1 point on a share nine times in ten, but another choice of orbitals often changes a share by 10 to 60% of itself, and typically moves a centre by 0.1 eV, or by 0.3 for an early metal's d and 0.7 for a metal's p."}, "notes": ["Our DFT code projects the states on free atoms' orbitals, made orthogonal by Löwdin's method, and our own script averages over energy, so counts and shares are approximate.", "A shell's centre is the mean energy of the middle 80% of its filled states, over all its element's atoms, and its marks are the means around their 10% and 90% points. Its count includes its share of the bonds, so a formally empty shell has one too.", "Energies are from the Fermi level, and states are counted down to −17 eV. A shell may have gaps between its marks, so its centre is a mean and needn't be a level. Weight in a distant band can pull a mark far out, and the centre too.", "Densities of states are of both spins, and are converged to about 5%, except beside narrow peaks and in dips. Those at the Fermi level are averaged over about 0.1 eV, so beside a steep edge they take in its tail.", "The rest of the states lies in shells that aren't named, such as most elements' outer s, or in no orbital, as between the atoms. Most metals' empty p shells aren't projected on, so their neighbours' counts and shares take in part of that weight."], "structure": {"cell": {"a": 3.677, "b": 14.437, "c": 3.682}, "sites": [["Nb", "4c", 0, 0.1005, 0.25], ["Ga", "4c", 0, 0.7491, 0.25], ["Ge", "4c", 0, 0.4343, 0.25]], "relaxed_in": "r²SCAN", "starting_structure": "a calculated one from the Alexandria database"}, "values": {"filled_shells": {"Nb 4d": {"electrons_per_atom": 4.5, "centre_eV": -2.73, "lower_mark_eV": -6.9, "upper_mark_eV": -0.7}, "Ga 4s": {"electrons_per_atom": 1.0, "centre_eV": -6.93, "lower_mark_eV": -10.4, "upper_mark_eV": -3.4}, "Ga 4p": {"electrons_per_atom": 2.1, "centre_eV": -3.92, "lower_mark_eV": -9.3, "upper_mark_eV": -1.2}, "Ge 4s": {"electrons_per_atom": 1.3, "centre_eV": -9.49, "lower_mark_eV": -12.1, "upper_mark_eV": -4.6}, "Ge 4p": {"electrons_per_atom": 2.6, "centre_eV": -4.25, "lower_mark_eV": -8.5, "upper_mark_eV": -2.2}}, "states_at_the_fermi_level_per_eV_per_atom": 0.24, "mean_states_per_eV_per_atom_in_ranges_from_the_fermi_level": {"−1.5 to 0 eV": 0.37, "−0.3 to 0 eV": 0.22, "0 to 0.3 eV": 0.22, "0 to 1.5 eV": 0.48}, "shares_at_the_fermi_level_percent": {"Nb 4d": 80, "Ga 4p": 10, "Ge 4p": 6, "Ge 4s": 1, "Ga 4s": 1, "the rest": 2}, "states_at_the_fermi_level_per_eV_per_atom_of_its_element": {"Nb 4d": 0.58, "Ga 4s": 0.004, "Ga 4p": 0.074, "Ge 4s": 0.007, "Ge 4p": 0.047}}, "ground_state": {"method": "r²SCAN", "program": "our DFT code", "energy_above_hull_meV_per_atom": 13, "magnetic_order": "none"}, "notes_on_the_results": {"notes": ["Within 1.5 eV of the Fermi level the density of states, per eV and atom and averaged over about 0.1 eV, is highest (0.78) at +1.25 eV. Within 1.5 eV of the Fermi level it is lowest (0.21) at +0.15 eV."]}, "run_times": {"this_property": ["Our DFT code, r²SCAN single point with density of states (6 atoms, 10×10×10 k-mesh, 18×18×18 k-mesh for the density of states): 19 s on 16 vCPUs (AMD EPYC)."]}}